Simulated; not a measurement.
{"formula": "CuFeBr3Cl", "space_group": "P1", "property": "band gap", "method": {"name": "HSE06, without phonons or spin–orbit coupling", "program": "dft", "known_error": "In our tests on 44 magnetic insulators of 3d metals, HSE06 missed the measured gap, mostly an edge of absorption, by 0.7 eV on average, and was usually too wide."}, "notes": ["Whether the gap is direct is judged in the zone of the magnetic cell, which is twice as large as the crystal's primitive cell and folds its bands.", "The remaining notes are on the crystal's structure and ground state.", "r²SCAN binds monovalent Cu in halides too weakly against divalent Cu and the metal, by 0.3 to 0.5 eV for each Cu atom in our tests against measurement. So it makes the real CuCl, CuBr and CuI unstable, and halides with less Cu too stable.", "r²SCAN+U+rVV10 can choose the wrong magnetic order, or give one to a crystal that really has none."], "values": {"band_gap_eV": 2.08, "gap_type": "indirect", "least_direct_gap_eV": 2.11, "sizes_of_the_largest_moments_within_atomic_spheres_μB": {"Fe": 3.87, "Br": 0.13, "Cl": 0.12}}, "structure": {"cell": {"a": 5.509, "b": 5.518, "c": 6.547, "alpha": 114.95, "beta": 114.5, "gamma": 89.82}, "sites": [["Cu", "1a", 0, 0, 0], ["Fe", "1a", 0.7568, 0.242, 0.4866], ["Br", "1a", 0.1343, 0.121, 0.7422], ["Br", "1a", 0.3862, 0.8614, 0.2419], ["Br", "1a", 0.6228, 0.6105, 0.7414], ["Cl", "1a", 0.8712, 0.3559, 0.2438]], "relaxed_in": "r²SCAN+U+rVV10 (U = 2.5 eV on Fe)", "starting_structure": "a calculated one from the Open Quantum Materials Database"}, "ground_state": {"method": "r²SCAN+U+rVV10", "program": "dft", "energy_above_hull_meV_per_atom": 82, "band_gap_eV": 1.1, "magnetic_order": "antiferromagnetic"}, "run_times": {"this_property": ["HSE06 single point with band energies (12 atoms, 24 k-points, bands at 4 k-points, spin-polarised): 25 s on 16 vCPUs (AMD EPYC)."]}}